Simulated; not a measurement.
{"formula": "La10Ga5Br4", "space_group": "I4/mcm", "property": "orbital make-up of the electronic states", "method": {"name": "r²SCAN+rVV10, with Löwdin's projections of the states", "program": "our DFT code", "known_error": "In our tests on 61 crystals, our DFT code and VASP agreed within 0.05 eV on a centre and 1 point on a share nine times in ten, but another choice of orbitals often changes a share by 10 to 60% of itself, and typically moves a centre by 0.1 eV, or by 0.3 for an early metal's d and 0.7 for a metal's p."}, "notes": ["Our DFT code projects the states on free atoms' orbitals, made orthogonal by Löwdin's method, and our own script averages over energy, so counts and shares are approximate.", "A shell's centre is the mean energy of the middle 80% of its filled states, over all its element's atoms, and its marks are the means around their 10% and 90% points. Its count includes its share of the bonds, so a formally empty shell has one too.", "Energies are from the Fermi level, and states are counted down to −12 eV, or −17 for La 5d, Ga 4s, Ga 4p and Br 4p. A shell may have gaps between its marks, so its centre is a mean and needn't be a level. Weight in a distant band can pull a mark far out, and the centre too.", "Densities of states are of both spins, and are converged to about 5%, except beside narrow peaks and in dips. Those at the Fermi level are averaged over about 0.1 eV, so beside a steep edge they take in its tail.", "The rest of the states lies in shells that aren't named, such as most elements' outer s, or in no orbital, as between the atoms. Most metals' empty p shells aren't projected on, so their neighbours' counts and shares take in part of that weight.", "The d shell of La is wide enough to take in part of the neighbours' states, so its weight in the filled states and at the Fermi level can be too high.", "The f shell of La is empty in the free atom, so its count is mixed in from other states, and its weight in the filled states and at the Fermi level depends much on the projection.", "These states are calculated without spin–orbit coupling, which would split Br 4p."], "caution": "The crystal's structure or ground state is in some doubt; see the notes after the results.", "values": {"filled_shells": {"La 5d": {"electrons_per_atom": 2.1, "centre_eV": -1.81, "lower_mark_eV": -5.9, "upper_mark_eV": -0.3}, "La 4f": {"electrons_per_atom": 0.1, "centre_eV": -1.39, "lower_mark_eV": -5.4, "upper_mark_eV": -0.2}, "Ga 4s": {"electrons_per_atom": 1.1, "centre_eV": -5.75, "lower_mark_eV": -6.8, "upper_mark_eV": -4.6}, "Ga 4p": {"electrons_per_atom": 2.2, "centre_eV": -1.27, "lower_mark_eV": -2.9, "upper_mark_eV": -0.5}, "Br 4p": {"electrons_per_atom": 5.2, "centre_eV": -5.62, "lower_mark_eV": -6.7, "upper_mark_eV": -4.5}}, "states_at_the_fermi_level_per_eV_per_atom": 0.44, "mean_states_per_eV_per_atom_in_ranges_from_the_fermi_level": {"−1.5 to 0 eV": 0.79, "−0.3 to 0 eV": 0.5, "0 to 0.3 eV": 0.53, "0 to 1.5 eV": 1.07}, "shares_at_the_fermi_level_percent": {"La 5d": 75, "Ga 4p": 11, "La 4f": 8, "Br 4p": 1, "Ga 4s": 1, "the rest": 5}, "states_at_the_fermi_level_per_eV_per_atom_of_its_element": {"La 5d": 0.62, "La 4f": 0.063, "Ga 4s": 0.009, "Ga 4p": 0.18, "Br 4p": 0.022}}, "structure": {"cell": {"a": 8.185, "c": 32.384}, "sites": [["La", "8f", 0, 0, 0.1545], ["La", "16l", 0.1676, 0.6676, 0.2028], ["La", "16l", 0.1703, 0.6703, 0.0734], ["Ga", "4a", 0, 0, 0.25], ["Ga", "16l", 0.1218, 0.6218, 0.3652], ["Br", "8f", 0, 0, 0.056], ["Br", "8h", 0.3568, 0.8568, 0]], "relaxed_in": "r²SCAN+rVV10", "starting_structure": "a measured one from the Crystallography Open Database"}, "ground_state": {"method": "r²SCAN+rVV10", "program": "our DFT code", "energy_above_hull_meV_per_atom": 0, "magnetic_order": "ferromagnetic", "kind_of_order_is_decided_in_this_method": false}, "notes_on_the_results": {"notes": ["Within 1.5 eV of the Fermi level the density of states, per eV and atom and averaged over about 0.1 eV, is highest (2.97) at the upper end of that range. Within 1.5 eV of the Fermi level it is lowest (0.44) at the Fermi level.", "The remaining notes are on the crystal's structure and ground state.", "The magnetic order is undecided, since a rougher run with opposed spins, which are slight within the atomic spheres, ended near or below parallel spins and wasn't followed up. DFT often gives a metal weak moments that the real one lacks, so this one's may not be real."]}, "run_times": {"this_property": ["Our DFT code, r²SCAN+rVV10 single point with density of states (38 atoms, 5×5×5 k-mesh, 9×9×9 k-mesh for the density of states, spin-polarised): 13 min on 16 vCPUs (AMD EPYC)."]}}